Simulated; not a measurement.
{"formula": "Bi2ZnF12", "space_group": "P-1", "property": "one free layer's structure and bands, and the energy to peel it off the crystal", "method": {"name": "r²SCAN+rVV10, with HSE06 for the gap that is marked so", "program": "dft", "known_error": "In our tests its exfoliation energies lay within the wide scatter of measurements for three crystals and 35% under the one measurement for a fourth, the gaps of 11 monolayers were on average a fifth narrower than tunnelling spectra give on a substrate (which itself narrows them), and the ionisation energies of three dichalcogenides were within 0.15 eV of the usual values on a substrate, so that with the narrow gaps their affinities came out 0.4 to 0.6 eV too large, while wide-gap BN's ionisation energy was 1.5 eV too small. Those tests were all without HSE06."}, "notes": ["The layer's other figures leave out spin–orbit coupling.", "The shortest contact between the crystal's layers is F–F.", "The layer was relaxed with about 14 Å of vacuum between its images, keeping its symmetry, and wasn't tested for distortions or unstable vibrations. Its cell is converged to about 0.3% by its stress, with any steps made between relaxations in fixed cells.", "The space group and the ground state are the bulk crystal's, as are the sizes of the errors in the later notes, though their warnings about the method hold for the layer too.", "The remaining notes are on the crystal's structure and ground state.", "The gap of a halide in r²SCAN+rVV10 is typically 25 to 35% too narrow, by our tests."], "caution": "Some of these results are doubtful; see the notes after them.", "structure": {"free_layer": {"layer_group_in_its_standard_setting": "p-1", "cell": {"a": 4.964, "b": 5.468, "gamma": 117.07}, "columns": ["element", "x", "y", "height_Å"], "atoms": [["Bi", 0.1719, 0.8733, -2.247], ["Bi", 0.8281, 0.1267, 2.247], ["Zn", 0.5, 0.5, 0.0], ["F", 0.4298, 0.0027, -3.832], ["F", 0.8501, 0.5526, -3.132], ["F", 0.9718, 0.1112, -2.421], ["F", 0.3943, 0.6536, -1.643], ["F", 0.4815, 0.1771, -1.041], ["F", 0.9382, 0.7225, -0.473], ["F", 0.0618, 0.2775, 0.473], ["F", 0.5185, 0.8229, 1.041], ["F", 0.6057, 0.3464, 1.643], ["F", 0.0282, 0.8888, 2.421], ["F", 0.1499, 0.4474, 3.132], ["F", 0.5702, 0.9973, 3.832]], "relaxed_in": "r²SCAN+rVV10"}, "bulk_crystal": {"cell": {"a": 4.99, "b": 5.457, "c": 8.587, "alpha": 74.2, "beta": 89.67, "gamma": 63.41}, "sites": [["Bi", "2i", 0.2636, 0.518, 0.7262], ["Zn", "1a", 0, 0, 0], ["F", "2i", 0.0074, 0.2577, 0.127], ["F", "2i", 0.0521, 0.2469, 0.4632], ["F", "2i", 0.0594, 0.2593, 0.8004], ["F", "2i", 0.4497, 0.7513, 0.0583], ["F", "2i", 0.4444, 0.7496, 0.38], ["F", "2i", 0.4662, 0.7589, 0.7134]], "relaxed_in": "r²SCAN+rVV10", "starting_structure": "a guess, made by putting other elements into another crystal's structure, and relaxing or resizing it with learned potentials"}}, "values": {"exfoliation_energy_meV_per_Å2": 20.8, "exfoliation_energy_meV_per_atom": 34, "layer_band_gap_eV": 3.05, "layer_gap_is_direct": true, "layer_valence_top_at": "Γ", "layer_conduction_bottom_at": "Γ", "layer_band_gap_hse06_eV": 4.59, "layer_band_gap_with_spin_orbit_eV": 3.07, "layer_ionisation_energy_eV": 10.85, "layer_electron_affinity_eV": 7.8, "layer_magnetic_order": "none", "layer_thickness_between_outermost_nuclei_Å": 7.66, "layer_strain_when_freed_percent": {"least": -1.0, "greatest": 0.3}, "layer_spacing_in_the_crystal_Å": 8.19, "shortest_contact_between_layers_Å": 2.75}, "ground_state": {"method": "r²SCAN+rVV10", "program": "dft", "energy_above_hull_meV_per_atom": 0, "magnetic_order": "none"}, "notes_on_the_results": {"notes": ["Where the edges lie is less sure than the gap, since other valleys may come close.", "In HSE06, by the DFT code, at the same positions and without spin–orbit coupling, the layer's gap is 4.59 eV, direct or nearly so. The crystal's gap in HSE06 is 4.30 eV.", "In the DFT code's r²SCAN+rVV10, the layer's gap is 3.07 eV with spin–orbit coupling and 3.05 eV without."]}, "run_times": {"this_property": ["r²SCAN+rVV10 single point, 9 runs (15 atoms): from 6 s to 9 s (both of those: 100 k-points) on 16 vCPUs (AMD EPYC), summing to 67 s.", "r²SCAN+rVV10 single point (15 atoms, 16 k-points, cell with vacuum): 13 s on 4 vCPUs (AMD EPYC).", "r²SCAN+rVV10 relaxation in a fixed cell, 5 runs (15 atoms, 25 k-points, cell with vacuum): from 10 s (6 steps) to 13 s (5 steps) on 16 vCPUs (AMD EPYC), summing to 56 s.", "r²SCAN+rVV10 single point with band energies, 4 runs (15 atoms, 25 k-points, cell with vacuum): from 6 s (bands at 14 k-points) to 20 s (bands at 82 k-points) on 16 vCPUs (AMD EPYC), summing to 53 s.", "HSE06 single point with band energies (15 atoms, 16 k-points, bands at 1 k-point, cell with vacuum): 23 s on 32 vCPUs (AMD EPYC).", "HSE06 single point with band energies (15 atoms, 60 k-points, bands at 3 k-points): 26 s on 16 vCPUs (AMD EPYC).", "r²SCAN+rVV10+SOC single point with band energies (15 atoms, 16 k-points, bands at 12 k-points, cell with vacuum): 30 s on 16 vCPUs (AMD EPYC).", "Together these used 75 vCPU-minutes."]}}